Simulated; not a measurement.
{"subject": "A step of wet etching: the Si–O bond of Si(CH₃)–O at a corner of the cage Si₄O₆, whose other corners bear H, attacked in water by water, helped by H₃PO₄, with 3 further water molecules", "context": "The cluster is a free molecule that stands for one site of a low-k organosilicate, with no lattice to hold it. The etchant is met in hot phosphoric acid. Clusters and etchants are crossed systematically, so this needn't be a workable etch, and one step's rate isn't a film's etch rate.", "cluster_smiles": "C[Si:1]12O[SiH]3O[SiH](O[SiH](O3)[O:2]1)O2", "etchant_smiles": "[OH2:3].OP(O)(O)=O", "numbered_atoms": "1 is the centre, 2 leaves it, and 3 or an atom like it attacks. Protons on N, O, S and halogens are free to move, so the names are of the starting forms.", "total_charge": 0, "method": {"search": "A learned potential (OrbMol-v2), with a correction for the solvent that we fitted to DFT, searched at random for the complexes, intermediates and saddles, with protons passing directly or by way of the other molecules. It kept only paths on which the named etchant breaks the named bond, though a water may bind the centre too, and which leave the cluster's other bonds whole. So an attack by another of the molecules, on another bond or on a capping group may be faster. Most of that search ran on a quicker network that we taught to copy the potential, which then refined the lowest. All structures are closed shells, so no path by way of radicals, or of the solid's own electrons and holes, was searched.", "structures_and_vibrations": "B3LYP-D4 in PySCF, in a C-PCM continuum of water with SMD's radii (but at least 2 Å for metals), then converged the lowest candidates, followed each saddle downhill to both its ends by relaxations in short steps, and gave the vibrations, by differences of its forces. Its basis is def2-SVP on H to F, and def2-TZVP on heavier atoms without the main groups' f functions, with diffuse functions on N, chalcogens and halogens. Every structure, vibration and energy here is from DFT or beyond. ", "energies": "Final energies are single points by PySCF, in the def2-TZVPD basis with density fitting, in SMD's continuum of water at 25 °C, with SMD18's radii for Br and I and at least 2 Å for each metal. Elements past Kr have def2's scalar-relativistic core potentials, and there is no other relativity, no spin–orbit coupling and no counterpoise correction. The second continuum is C-PCM, with 1.2 times the van der Waals radii (1.32 Å for H, and at least 2.4 Å for metals) and no surface tensions. The values in a vacuum are on the same structures. There most ions with two or more negative charges don't bind their last electrons, which only the basis holds in. CCSD(T) is a composite estimate of its basis limit in a vacuum, with ωB97M-V's solvation energy added: Hartree–Fock in quadruple zeta, MP2's correlation extrapolated from triple and quadruple zeta (both by PySCF), and Psi4's DLPNO-CCSD(T) less its local MP2 in triple zeta, with its normal cut-offs, but for a tight one on pairs and looser ones on triples. The bases are jun-cc-pV(n+d)Z for H, B to F and Al to Cl, cc-pwCVnZ for the d block, and aug-cc-pwCVnZ less its highest diffuse shell for the heavier p block, with core potentials from Cu on. The d block's outer cores and the heavier p block's d shells are correlated, and other cores are frozen. On 14 small reactions of ours, the local approximation was 0.014 eV (0.6% of their mean size) from canonical CCSD(T) on average, and at most 0.04 eV (3%), and bound every complex a little too weakly.", "charges_and_bond_orders": "Charges, Wiberg's bond orders (both in intrinsic atomic orbitals) and frontier levels are ωB97M-V's in SMD. Atoms are numbered by their lines in that point's own structure, and angles are in degrees.", "free_energies": "A free energy adds to each method's energy the zero-point and thermal terms of a rigid rotor and harmonic oscillator, with Grimme's free-rotor entropy for soft modes, at 1 mol/L. Each state is the lowest arrangement that was found for it, with no symmetry number or entropy of conformers, so values are for one bond. Changes of conformer and of hydrogen bonds, the moves of protons away from an intermediate's centre or within the reactants' and products' complexes, and a metal's uptake of water are all taken to be fast.", "barriers_and_rates": "The barrier is the largest rise in free energy along the path, from the separate reactants, their complex, or any intermediate that is reached before that rise's top. B3LYP-D4, with estimated thermal terms, judges which minima off the path are so reached. But where such a minimum seemed deep enough to raise the barrier, and its way in lay within about 30 kJ/mol of that top, ωB97M-V at 25 °C settles it for all methods. Every method's barrier is along the path that is lowest by ωB97M-V, which needn't be its own lowest. Rates are Eyring's, with no tunnelling or recrossing. The continuum is that of pure water at 25 °C at every temperature, which is a rough stand-in for a hot or concentrated bath, and its own entropy is counted in the energy. Bringing molecules together costs a gas's entropy here, so a barrier from the separate reactants probably grows too fast with temperature, by roughly 15 kJ/mol in 100 K, and these rates give no reliable activation energy."}, "known_errors": "These calculations missed their check against measurements, in every method. On 31 measured rates of molecules in water, ωB97M-V's barriers are 13 kJ/mol (17%) off on average, which is over a hundredfold in rate. It orders 49 of 53 clearly different pairs of molecules' rates rightly, but its differences are about as far off as the measured ones are large. Against 19 etch rates of Si, Ge and their compounds, each taken as one site's barrier, it's 27 kJ/mol (30%) off, and orders only 16 of 21 clear pairs rightly, so it doesn't predict selectivities. Its 22 activation energies are 30 kJ/mol (51%) too low on average. No molecule tested an oxidation, fluoride's attack on Si, or any bond of Si or Ge but Si–O, and nothing tested HfO₂, ZrO₂, a low-k film or any III–V compound but AlN. For Si–O bonds, ωB97M-V's barriers are 13 kJ/mol (19%) too high on average for four methylsiloxanes with H₃O⁺ and OH⁻, but 30 (30%) too low against six etch rates of silica. Water's own path also runs in such a bath, so a barrier above water's doesn't mean that this etchant slows the step. In our own tests, three new searches in place of the one, with an earlier and less thorough way of following them up, moved 102 barriers by 4 kJ/mol (6%) on average, 13 of them by over 10, and by at most 26. Converging and vibrating the structures again in a triple-zeta basis on every atom moved 21 smaller cases' barriers by 1.2 kJ/mol (1.4%) on average, and by at most 4. The forces leave out the grid's response. Adding it, on a finer grid, moved 34 structures' free energies by 0.3 kJ/mol on average (0.4% of a typical barrier), and by at most 3.", "separate_reactants": {"about": "The zero of every level is the cluster alone at 1 mol/L, and the etchant together with its waters at 1 mol/L, each in the continuum.", "cluster": {"centre": "Si2", "centre's_charge": 1.81, "centre's_neighbours": [{"atoms": "Si2–O10", "group": "O(Si), which leaves", "length_ang": 1.669, "bond_order": 0.7, "charge": -1.01, "hydrogen_bonds_accepted": 0}, {"atoms": "Si2–C1", "group": "CH₃", "length_ang": 1.817, "bond_order": 0.87, "charge": -0.92, "angle_from_the_leaving_atom": 115}, {"atoms": "Si2–O3", "group": "O(Si)", "length_ang": 1.669, "bond_order": 0.7, "charge": -1.01, "hydrogen_bonds_accepted": 0, "angle_from_the_leaving_atom": 104}, {"atoms": "Si2–O11", "group": "O(Si)", "length_ang": 1.669, "bond_order": 0.7, "charge": -1.01, "hydrogen_bonds_accepted": 0, "angle_from_the_leaving_atom": 104}], "highest_filled_eV": -11.878, "lowest_empty_eV": 0.88}, "etchant_with_its_waters": {"molecules": "H₃PO₄ + 4 H₂O", "highest_filled_eV": -11.133}}, "mechanism": "direct: no adduct of the new group was found to lie on the path", "lowest_path_found": [{"point": "the reactants' complex", "molecules": "Si₄CH₆O₆ + H₃PO₄ + 4 H₂O", "free_energy_at_25_C_kJ_per_mol": {"ωB97M-V": 26.3, "PBE0-D3(BJ)": 18.0, "r²SCAN-D4": 20.5, "LC-ωPBE-D3(BJ)": 22.1, "ωB97M-V in C-PCM": 26.3}, "energy_without_thermal_terms_by_ωB97M-V_kJ_per_mol": -31.2, "centre": "Si2", "centre's_charge": 1.8, "centre's_neighbours": [{"atoms": "Si2–O10", "group": "O(Si), which leaves", "length_ang": 1.661, "bond_order": 0.72, "charge": -1.0, "hydrogen_bonds_accepted": 0}, {"atoms": "Si2–C1", "group": "CH₃", "length_ang": 1.814, "bond_order": 0.88, "charge": -0.91, "angle_from_the_leaving_atom": 116}, {"atoms": "Si2–O3", "group": "O(Si)", "length_ang": 1.671, "bond_order": 0.69, "charge": -1.0, "hydrogen_bonds_accepted": 1, "angle_from_the_leaving_atom": 104}, {"atoms": "Si2–O11", "group": "O(Si)", "length_ang": 1.681, "bond_order": 0.67, "charge": -0.99, "hydrogen_bonds_accepted": 1, "angle_from_the_leaving_atom": 103}], "imaginary_modes_counted_as_real_per_cm": ["6i"]}, {"point": "saddle 1", "what": "Between the two ends of its descents, Si2–O18 forms, Si2–O10 breaks, H28 moves from O12 to O17, H29 moves from O13 to O10, H32 moves from O18 to O20 and H37 moves from O20 to O12.", "unstable_mode_per_cm": "413i", "that_mode_mostly_changes": ["O13–H29", "O10–H29"], "free_energy_at_25_C_kJ_per_mol": {"ωB97M-V": 76.5, "PBE0-D3(BJ)": 73.2, "r²SCAN-D4": 67.3, "LC-ωPBE-D3(BJ)": 72.3, "ωB97M-V in C-PCM": 78.4}, "energy_without_thermal_terms_by_ωB97M-V_kJ_per_mol": 20.2, "centre": "Si2", "centre's_charge": 1.76, "centre's_neighbours": [{"atoms": "Si2–O10", "group": "OH(Si), which leaves", "length_ang": 2.052, "bond_order": 0.33, "charge": -0.91, "hydrogen_bonds_accepted": 0}, {"atoms": "Si2–C1", "group": "CH₃", "length_ang": 1.843, "bond_order": 0.86, "charge": -0.89, "angle_from_the_leaving_atom": 88}, {"atoms": "Si2–O3", "group": "O(Si)", "length_ang": 1.666, "bond_order": 0.7, "charge": -1.0, "hydrogen_bonds_accepted": 0, "angle_from_the_leaving_atom": 88}, {"atoms": "Si2–O11", "group": "O(Si)", "length_ang": 1.661, "bond_order": 0.71, "charge": -1.0, "hydrogen_bonds_accepted": 0, "angle_from_the_leaving_atom": 89}, {"atoms": "Si2–O18", "group": "OH₂", "length_ang": 1.88, "bond_order": 0.42, "charge": -0.7, "hydrogen_bonds_accepted": 0, "angle_from_the_leaving_atom": 179}], "other_changing_bonds": [{"atoms": "O10–H29", "length_ang": 1.153, "bond_order": 0.46}, {"atoms": "O13–H29", "length_ang": 1.26, "bond_order": 0.37}, {"atoms": "O18–H32", "length_ang": 1.04, "bond_order": 0.62}, {"atoms": "O20–H32", "length_ang": 1.497, "bond_order": 0.21}]}, {"point": "the products' complex", "molecules": "Si₄CH₈O₇ + H₃PO₄ + 3 H₂O", "free_energy_at_25_C_kJ_per_mol": {"ωB97M-V": -35.1, "PBE0-D3(BJ)": -45.6, "r²SCAN-D4": -48.7, "LC-ωPBE-D3(BJ)": -37.8, "ωB97M-V in C-PCM": -38.3}, "energy_without_thermal_terms_by_ωB97M-V_kJ_per_mol": -94.4, "centre": "Si2", "centre's_charge": 1.84, "centre's_neighbours": [{"atoms": "Si2–O10", "group": "OH(Si), which leaves", "length_ang": 5.131, "bond_order": 0, "charge": -0.92, "hydrogen_bonds_accepted": 0}, {"atoms": "Si2–C1", "group": "CH₃", "length_ang": 1.832, "bond_order": 0.82, "charge": -0.94}, {"atoms": "Si2–O3", "group": "O(Si)", "length_ang": 1.663, "bond_order": 0.69, "charge": -1.01, "hydrogen_bonds_accepted": 0}, {"atoms": "Si2–O11", "group": "O(Si)", "length_ang": 1.66, "bond_order": 0.7, "charge": -1.01, "hydrogen_bonds_accepted": 0}, {"atoms": "Si2–O18", "group": "OH", "length_ang": 1.634, "bond_order": 0.76, "charge": -0.89, "hydrogen_bonds_accepted": 1}]}], "barrier": {"at_25_C_kJ_per_mol": {"ωB97M-V": 76.5, "PBE0-D3(BJ)": 73.2, "r²SCAN-D4": 67.3, "LC-ωPBE-D3(BJ)": 72.3, "ωB97M-V in C-PCM": 78.4}, "range_over_the_methods_kJ_per_mol": 11.1, "that_range_as_percent_of_ωB97M-V's_barrier": 15, "by_ωB97M-V_it_runs": "from the separate reactants to saddle 1", "its_parts_by_ωB97M-V_kJ_per_mol": {"energy_in_a_vacuum": -5.0, "the_continuum": 25.3, "zero_point_energy": -1.9, "thermal_enthalpy": -0.2, "minus_T_times_entropy": 58.3}, "the_same_rise_by_the_structures'_B3LYP-D4_kJ_per_mol": 64.3}, "rates": [{"celsius": 25, "barrier_by_ωB97M-V_kJ_per_mol": 76.5, "log10_of_the_rate_per_second_with_1_mol_per_L_of_etchant": {"ωB97M-V": -0.6, "PBE0-D3(BJ)": 0.0, "r²SCAN-D4": 1.0, "LC-ωPBE-D3(BJ)": 0.1, "ωB97M-V in C-PCM": -0.9}, "log10_of_the_dilute_rate_constant_from_the_separate_reactants_by_ωB97M-V_L_per_mol_s": -0.6}, {"celsius": 80, "barrier_by_ωB97M-V_kJ_per_mol": 87.9, "log10_of_the_rate_per_second_with_1_mol_per_L_of_etchant": {"ωB97M-V": -0.1, "PBE0-D3(BJ)": 0.3, "r²SCAN-D4": 1.2, "LC-ωPBE-D3(BJ)": 0.5, "ωB97M-V in C-PCM": -0.4}}, {"celsius": 160, "barrier_by_ωB97M-V_kJ_per_mol": 104.6, "log10_of_the_rate_per_second_with_1_mol_per_L_of_etchant": {"ωB97M-V": 0.3, "PBE0-D3(BJ)": 0.7, "r²SCAN-D4": 1.5, "LC-ωPBE-D3(BJ)": 0.8, "ωB97M-V in C-PCM": 0.1}}], "another_path": {"mechanism": "associative: the centre takes a new group, and the bond breaks afterwards", "points": ["the reactants' complex", {"point": "saddle 2", "what": "Between the two ends of its descents, Si2–O18 forms.", "unstable_mode_per_cm": "76i", "that_mode_mostly_changes": ["Si2–O18"], "free_energy_at_25_C_kJ_per_mol": {"ωB97M-V": 59.9, "PBE0-D3(BJ)": 62.1, "r²SCAN-D4": 61.3, "LC-ωPBE-D3(BJ)": 61.5, "ωB97M-V in C-PCM": 61.7}, "energy_without_thermal_terms_by_ωB97M-V_kJ_per_mol": -3.4, "note": "By ωB97M-V, with the thermal terms, it lies under a neighbouring minimum, and so is no barrier from that side.", "centre": "Si2", "centre's_charge": 1.77, "centre's_neighbours": [{"atoms": "Si2–O10", "group": "O(Si), which leaves", "length_ang": 1.692, "bond_order": 0.66, "charge": -0.98, "hydrogen_bonds_accepted": 1}, {"atoms": "Si2–C1", "group": "CH₃", "length_ang": 1.835, "bond_order": 0.87, "charge": -0.89, "angle_from_the_leaving_atom": 122}, {"atoms": "Si2–O3", "group": "O(Si)", "length_ang": 1.675, "bond_order": 0.69, "charge": -1.0, "hydrogen_bonds_accepted": 0, "angle_from_the_leaving_atom": 106}, {"atoms": "Si2–O11", "group": "O(Si)", "length_ang": 1.714, "bond_order": 0.63, "charge": -1.02, "hydrogen_bonds_accepted": 0, "angle_from_the_leaving_atom": 98}, {"atoms": "Si2–O18", "group": "OH₂", "length_ang": 2.406, "bond_order": 0.17, "charge": -0.77, "hydrogen_bonds_accepted": 0, "angle_from_the_leaving_atom": 82}]}, {"point": "intermediate 1", "what": "an adduct", "molecules": "Si₄CH₈O₇ + H₃PO₄ + 3 H₂O", "free_energy_at_25_C_kJ_per_mol": {"ωB97M-V": 61.9, "PBE0-D3(BJ)": 62.0, "r²SCAN-D4": 59.9, "LC-ωPBE-D3(BJ)": 60.4, "ωB97M-V in C-PCM": 63.7}, "energy_without_thermal_terms_by_ωB97M-V_kJ_per_mol": -5.8, "centre": "Si2", "centre's_charge": 1.75, "centre's_neighbours": [{"atoms": "Si2–O10", "group": "O(Si), which leaves", "length_ang": 1.723, "bond_order": 0.62, "charge": -0.99, "hydrogen_bonds_accepted": 1}, {"atoms": "Si2–C1", "group": "CH₃", "length_ang": 1.858, "bond_order": 0.84, "charge": -0.89, "angle_from_the_leaving_atom": 124}, {"atoms": "Si2–O3", "group": "O(Si)", "length_ang": 1.697, "bond_order": 0.66, "charge": -1.01, "hydrogen_bonds_accepted": 0, "angle_from_the_leaving_atom": 105}, {"atoms": "Si2–O11", "group": "O(Si)", "length_ang": 1.768, "bond_order": 0.56, "charge": -1.03, "hydrogen_bonds_accepted": 0, "angle_from_the_leaving_atom": 94}, {"atoms": "Si2–O18", "group": "OH₂", "length_ang": 1.978, "bond_order": 0.36, "charge": -0.72, "hydrogen_bonds_accepted": 0, "angle_from_the_leaving_atom": 88}]}, {"point": "saddle 3", "what": "Between the two ends of its descents, Si2–O10 breaks, H29 moves from O13 to O10 and H32 moves from O18 to O20.", "unstable_mode_per_cm": "602i", "that_mode_mostly_changes": ["O10–H29", "O13–H29"], "free_energy_at_25_C_kJ_per_mol": {"ωB97M-V": 77.0, "PBE0-D3(BJ)": 73.1, "r²SCAN-D4": 70.1, "LC-ωPBE-D3(BJ)": 71.2, "ωB97M-V in C-PCM": 88.4}, "energy_without_thermal_terms_by_ωB97M-V_kJ_per_mol": 25.5, "centre": "Si2", "centre's_charge": 1.75, "centre's_neighbours": [{"atoms": "Si2–O10", "group": "OH(Si), which leaves", "length_ang": 2.115, "bond_order": 0.3, "charge": -0.93, "hydrogen_bonds_accepted": 0}, {"atoms": "Si2–C1", "group": "CH₃", "length_ang": 1.842, "bond_order": 0.87, "charge": -0.89, "angle_from_the_leaving_atom": 87}, {"atoms": "Si2–O3", "group": "O(Si)", "length_ang": 1.685, "bond_order": 0.67, "charge": -0.99, "hydrogen_bonds_accepted": 1, "angle_from_the_leaving_atom": 86}, {"atoms": "Si2–O11", "group": "O(Si)", "length_ang": 1.657, "bond_order": 0.72, "charge": -1.0, "hydrogen_bonds_accepted": 0, "angle_from_the_leaving_atom": 88}, {"atoms": "Si2–O18", "group": "OH₂", "length_ang": 1.827, "bond_order": 0.47, "charge": -0.71, "hydrogen_bonds_accepted": 0, "angle_from_the_leaving_atom": 178}], "other_changing_bonds": [{"atoms": "O10–H29", "length_ang": 1.195, "bond_order": 0.42}, {"atoms": "O13–H29", "length_ang": 1.212, "bond_order": 0.41}, {"atoms": "O18–H32", "length_ang": 1.022, "bond_order": 0.66}, {"atoms": "O20–H32", "length_ang": 1.566, "bond_order": 0.17}], "other_imaginary_modes_counted_as_real_per_cm": ["34i"]}, "the products' complex"], "barrier_at_25_C_kJ_per_mol": {"ωB97M-V": 77.0, "PBE0-D3(BJ)": 73.1, "r²SCAN-D4": 70.1, "LC-ωPBE-D3(BJ)": 71.2, "ωB97M-V in C-PCM": 88.4}}, "net_reaction": {"about": "That bond's reaction with the neutral reagent, between separate molecules in the continuum with no explicit water, each at 1 mol/L but for water, which is pure. Against eight measured equilibria, ωB97M-V's net reactions are 28 kJ/mol (109%) too favourable for the four in which HF replaces a borate's OH, and 6 (47%) off on average for the rest.", "smiles": "C[Si]12O[SiH]3O[SiH](O[SiH](O3)O1)O2 + O >> C[Si]1(O)O[SiH]2O[SiH](O)O[SiH](O2)O1", "free_energy_at_25_C_kJ_per_mol": {"ωB97M-V": -39.7, "PBE0-D3(BJ)": -44.0, "r²SCAN-D4": -46.8, "LC-ωPBE-D3(BJ)": -39.4, "CCSD(T)": -42.1, "ωB97M-V in C-PCM": -39.2}, "energy_without_thermal_terms_by_ωB97M-V_kJ_per_mol": -65.3}, "other_saddles_or_held_points": {"about": "These are the structures' own B3LYP-D4 energies, with no thermal terms, above the reactants' complex. None is on the paths above.", "list": [{"between": ["the reactants' complex", "an adduct"], "is_a_saddle": true, "energy_kJ_per_mol": 58.5, "changing_bonds_ang": ["Si–O 1.95", "O–H 1.12", "O–H 1.31"]}, {"between": ["the products' complex", "an adduct"], "is_a_saddle": true, "energy_kJ_per_mol": 64.3, "changing_bonds_ang": ["Si–O 2.21", "O–H 1.06", "O–H 1.43"]}]}, "starts_in_the_search": 9689, "series": ["SiR with three bridges to the cage Si₄O₆, in which what changes is the group R on the centre", "Si(CH₃)–O at a corner of the cage Si₄O₆, whose other corners bear H with each etchant"], "structures_ang": {"the separate cluster": ["C -1.206 2.587 0.229", "Si -0.441 0.945 0.084", "O -0.350 0.351 -1.473", "Si 0.327 -1.135 -1.731", "O 1.835 -1.046 -1.043", "Si 1.935 -0.588 0.550", "O 0.963 -1.664 1.360", "Si -0.617 -1.805 0.868", "O -0.523 -2.171 -0.749", "O -1.221 -0.267 0.925", "O 1.133 0.857 0.632", "H -1.220 2.907 1.283", "H -2.241 2.558 -0.146", "H -0.637 3.324 -0.358", "H 0.347 -1.543 -3.128", "H 3.298 -0.538 1.058", "H -1.383 -2.772 1.640"], "the reactants' complex": ["C 1.212 -1.230 -1.913", "Si 1.983 -0.145 -0.682", "O 1.815 1.490 -0.980", "Si 2.473 2.581 0.082", "O 1.782 2.184 1.546", "Si 1.962 0.627 2.096", "O 3.591 0.345 2.075", "Si 4.416 0.581 0.653", "O 4.063 2.147 0.227", "O 3.616 -0.348 -0.457", "O 1.351 -0.316 0.867", "O -2.596 -2.136 -2.366", "O -0.968 -1.682 1.294", "P -2.163 -0.697 0.947", "O -3.430 -1.531 1.302", "O -2.170 0.448 2.004", "O -2.092 -0.219 -0.467", "O -1.190 2.707 1.366", "O -1.091 2.172 -1.298", "O -4.010 -3.355 -0.398", "H 0.138 -1.005 -1.990", "H 1.332 -2.284 -1.617", "H 1.680 -1.081 -2.898", "H 2.267 3.970 -0.298", "H 1.324 0.384 3.381", "H 5.841 0.304 0.748", "H -3.134 -1.760 -3.078", "H -2.383 -1.378 -1.770", "H -0.075 -1.290 1.125", "H -3.663 -2.293 0.647", "H -0.259 2.738 1.651", "H -1.754 1.361 1.742", "H -0.144 2.017 -1.456", "H -1.143 2.645 0.375", "H -1.452 1.280 -1.076", "H -3.605 -4.210 -0.182", "H -3.525 -3.023 -1.200"], "saddle 1": ["C 0.299 -0.419 2.383", "Si -0.329 0.970 1.348", "O -0.933 0.823 -0.198", "Si -0.828 1.959 -1.379", "O -1.086 3.407 -0.589", "Si -0.108 3.812 0.685", "O 1.435 3.700 0.095", "Si 1.872 2.270 -0.617", "O 0.766 2.025 -1.825", "O 1.547 1.127 0.531", "O -0.266 2.577 1.762", "O -1.562 -2.395 -0.567", "O 2.722 -0.958 0.225", "P 2.186 -1.950 -0.802", "O 3.493 -2.792 -1.184", "O 1.824 -1.171 -2.130", "O 1.066 -2.840 -0.361", "O -2.053 0.814 2.082", "O -0.691 -0.873 -2.702", "O -2.960 -1.497 1.574", "H 1.305 -0.196 2.761", "H 0.370 -1.323 1.760", "H -0.370 -0.630 3.227", "H -1.754 1.794 -2.487", "H -0.406 5.118 1.257", "H 3.246 2.267 -1.105", "H -1.940 -3.236 -0.866", "H -0.592 -2.580 -0.426", "H 2.095 0.120 0.408", "H 3.322 -3.535 -1.787", "H 0.837 -1.072 -2.350", "H -2.473 -0.123 1.916", "H -2.699 1.476 1.780", "H -1.157 -1.392 -2.003", "H -0.924 -1.300 -3.540", "H -2.824 -2.112 2.311", "H -2.429 -1.864 0.815"], "saddle 2": ["C 1.996 2.424 1.564", "Si 1.800 0.722 0.905", "O 1.513 -0.621 1.864", "Si 1.692 -2.145 1.278", "O 3.264 -2.263 0.768", "Si 3.784 -1.092 -0.296", "O 2.762 -1.238 -1.604", "Si 1.149 -1.042 -1.306", "O 0.801 -2.175 -0.134", "O 0.996 0.421 -0.552", "O 3.390 0.336 0.395", "O -0.969 2.063 -1.561", "O -2.667 -1.694 -1.590", "P -3.046 -0.671 -0.473", "O -4.560 -1.038 -0.155", "O -3.150 0.722 -1.179", "O -2.165 -0.711 0.720", "O -0.438 1.168 1.667", "O -1.474 3.594 0.685", "O -1.412 -3.775 -0.749", "H 3.041 2.749 1.462", "H 1.707 2.460 2.624", "H 1.347 3.124 1.016", "H 1.301 -3.192 2.211", "H 5.188 -1.240 -0.658", "H 0.311 -1.168 -2.489", "H -0.766 2.294 -2.480", "H -0.208 1.530 -1.232", "H -2.198 -2.548 -1.274", "H -4.953 -0.535 0.580", "H -2.280 1.221 -1.350", "H -1.066 0.500 1.305", "H -0.800 2.038 1.388", "H -1.291 3.252 -0.217", "H -0.843 4.318 0.812", "H -1.202 -4.417 -1.446", "H -0.554 -3.374 -0.494"], "intermediate 1": ["C 2.439 1.964 1.353", "Si 1.900 0.333 0.644", "O 1.682 -1.146 1.446", "Si 1.822 -2.594 0.700", "O 3.382 -2.712 0.155", "Si 3.906 -1.432 -0.778", "O 2.889 -1.450 -2.105", "Si 1.291 -1.243 -1.767", "O 0.912 -2.468 -0.699", "O 1.125 0.145 -0.884", "O 3.505 -0.090 0.033", "O -0.921 3.167 0.950", "O -3.821 0.599 -0.695", "P -2.463 -0.177 -0.715", "O -1.463 0.841 -1.403", "O -2.762 -1.337 -1.717", "O -1.947 -0.650 0.601", "O 0.131 0.773 1.411", "O -1.601 -3.579 -1.249", "O -3.693 2.877 0.595", "H 3.481 2.194 1.097", "H 2.340 1.936 2.450", "H 1.793 2.780 0.994", "H 1.412 -3.727 1.520", "H 5.308 -1.564 -1.158", "H 0.437 -1.257 -2.947", "H -0.777 3.797 1.672", "H -1.897 3.097 0.859", "H -3.803 1.481 -0.203", "H -0.505 0.715 -1.172", "H -2.308 -2.235 -1.514", "H -0.617 0.152 1.188", "H -0.234 1.692 1.250", "H -1.992 -4.021 -0.479", "H -0.693 -3.330 -0.972", "H -4.179 2.851 1.436", "H -4.079 3.619 0.101"], "saddle 3": ["C 1.007 0.055 2.081", "Si -0.156 0.826 0.878", "O -0.747 0.057 -0.500", "Si -1.109 0.809 -1.924", "O -1.781 2.262 -1.478", "Si -0.881 3.297 -0.536", "O 0.560 3.469 -1.324", "Si 1.396 2.086 -1.704", "O 0.331 1.200 -2.627", "O 1.550 1.274 -0.290", "O -0.558 2.433 0.824", "O -0.317 -2.651 -0.004", "O 3.257 -0.421 -0.246", "P 3.177 -1.788 -0.927", "O 2.276 -1.507 -2.227", "O 2.336 -2.805 -0.044", "O 4.488 -2.414 -1.238", "O -1.646 0.406 1.848", "O -3.911 1.220 0.838", "O -1.747 -2.132 2.326", "H 1.903 0.676 2.211", "H 1.330 -0.922 1.694", "H 0.524 -0.099 3.055", "H -1.974 0.012 -2.783", "H -1.549 4.564 -0.275", "H 2.640 2.359 -2.415", "H -0.687 -3.308 -0.615", "H -0.555 -1.775 -0.377", "H 2.371 0.406 -0.259", "H 2.150 -2.282 -2.799", "H 1.340 -2.687 -0.026", "H -1.725 -0.582 2.099", "H -3.763 1.651 -0.021", "H -2.533 0.700 1.454", "H -4.518 0.487 0.646", "H -1.251 -2.384 3.120", "H -1.229 -2.491 1.566"]}, "run_times": ["search by a learned potential (OrbMol-v2) plus a model of solvation (37 atoms): 1,240 s on 32 vCPUs (AMD EPYC).", "convergence of saddles, with the descents to their ends, by B3LYP-D4 in C-PCM water, in PySCF, 5 runs (37 atoms): 1,525 to 2,975 s each on 16 vCPUs (AMD EPYC, Intel Xeon).", "relaxation of the lowest candidates by B3LYP-D4 in C-PCM water, in PySCF, 4 runs (37 atoms): 99 to 1,341 s each on 16 vCPUs (AMD EPYC, Intel Xeon).", "vibrations by B3LYP-D4 in C-PCM water, in PySCF, 12 runs (37 atoms): 1,131 to 1,889 s each on 32 vCPUs (AMD EPYC, Intel Xeon).", "def2-TZVPD single points in PySCF, in four functionals in SMD water, and in ωB97M-V also in C-PCM and a vacuum, 8 runs (37 atoms): 1,029 to 1,497 s each on 16 vCPUs (AMD EPYC, Intel Xeon).", "search by a learned potential (OrbMol-v2) plus a model of solvation, 3 runs (17 to 20 atoms): 68 to 636 s each on 16 vCPUs (AMD EPYC, Intel Xeon).", "relaxation of the lowest candidates by B3LYP-D4 in C-PCM water, in PySCF, 3 runs (17 to 20 atoms): 97 to 283 s each on 8 vCPUs (AMD EPYC).", "vibrations by B3LYP-D4 in C-PCM water, in PySCF, 3 runs (17 to 20 atoms): 343 to 557 s each on 16 vCPUs (AMD EPYC, Intel Xeon).", "search by a learned potential (OrbMol-v2) plus a model of solvation (3 atoms): 10 s on 4 vCPUs (AMD EPYC).", "relaxation of the lowest candidates by B3LYP-D4 in C-PCM water, in PySCF (3 atoms): 17 s on 4 vCPUs (AMD EPYC).", "vibrations by B3LYP-D4 in C-PCM water, in PySCF (3 atoms): 7 s on 4 vCPUs (AMD EPYC).", "def2-TZVPD single points in PySCF, in four functionals in SMD water, and in ωB97M-V also in C-PCM and a vacuum, 4 runs (3 to 20 atoms): 18 to 946 s each on 4 vCPUs (AMD EPYC, Intel Xeon)."]}